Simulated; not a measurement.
{"material": "amorphous SiO₂/largely crystalline HfO₂ with an oxide layer of 50% Ti and 50% U", "family": "dipole layers between amorphous silica and largely crystalline hafnia", "design": {"dopant": "U", "codopant": "Ti", "share": 50}, "added_cations_1e14_per_cm2": {"Ti": 3.63, "U": 3.63}, "method": "Learned potentials made this structure. NEP89 quenched the two films, and PET-MAD relaxed them, and then, with every mass set to 25 u, melted the middle of the stack at 5000 K, held it at 3200 K for 4.5 ps, cooled it to 1400 K in 9 ps and then to 100 K, and relaxed it. r²SCAN at 500 eV (PAW, Γ point, dipole correction) then relaxed it for up to 12 steps, towards 0.12 eV/Å. Atoms tagged 0 stayed where the potentials put them, and those tagged 2 moved as one body. The undoped stacks' and crystalline oxides' values were calculated beforehand in the DFT code, with the same PAW files. A threshold shift is the vacuum step of a blank, which is the same stack with a layer of HfO₂, less this stack's.", "check_against_measurements": "This method missed its check: for six elements, differences between mean shifts were 0.32 V off, where 0.25 was allowed and predicting no change gives 0.44. That supports a large change's direction, and not its size. The other quantities are unchecked. Measured with Ti alone, in other stacks: about +0.25 V for 1 nm of its oxide (Maeng et al., Applied Physics Letters 96, 082905, 2010). No measured shift was compared for U.", "limits": "There is no silicon channel, gate metal or fixed charge, and the layer was put at the interface by hand. The potentials have no explicit long-range electrostatics. PET-MAD's energies favour large dipoles more than r²SCAN's do, so it probably exaggerates differences between layers. The slab's free faces can set its gap. The melt's height is fixed by an assumed volume for each oxide, which the added thickness mostly repeats.", "note": "This is one small glass. Its step scatters from glass to glass by 0.6 to 1.2 V, depending on the layer, so only the mean of many is a prediction. A state's shares are as the DFT code divides it among the atoms, and another division would give other shares.", "zero_of_the_shifts": "The blank only adds HfO₂ to HfO₂, which should shift nothing, yet its vacuum step lies 0.26 ± 0.05 V from that of the stack with no layer, for an unknown cause. So the zero of these shifts is unsure by about that much, and those from the blank were mostly more negative than the measured ones. This layer's mean shift is negative from the blank and positive from the stack with no layer, so the calculation doesn't show which way it moves a threshold.", "threshold_shift_of_all_cells_V": {"mean": -0.193, "standard_error": 0.068, "cells": 116, "mean_from_the_stack_with_no_layer": 0.072}, "r2SCAN": {"vacuum_step_hafnia_less_silica_eV": -1.862, "slab_gap_eV": 1.937, "highest_filled_state_shares": {"O": 0.95, "Si": 0.0, "Hf": 0.04, "Ti": 0.0, "U": 0.01}, "lowest_empty_state_shares": {"O": 0.09, "Si": 0.0, "Hf": 0.0, "Ti": 0.0, "U": 0.9}, "threshold_shift_V": 1.315, "largest_force_left_eV_per_angstrom": 0.11, "dopants": {"Ti": {"effective_coordination_number": 4.7, "oxygen_bond_angstrom": 1.884, "share_of_its_oxygens_on_Si": 0.17, "share_of_its_oxygens_on_Hf": 0.67}, "U": {"effective_coordination_number": 5.32, "oxygen_bond_angstrom": 2.067, "share_of_its_oxygens_on_Si": 0.13, "share_of_its_oxygens_on_Hf": 0.61}}, "Si_O_Si_bridges": 44, "oxygens_on_one_Si": 8, "O_O_bonds": 0}, "structure_from_the_learned_potentials": {"cell_angstrom": [10.5, 10.5, 30.0], "elements": "O O Si Si O O O O O Si O O O Si Si Si O O Si O Si O O Si O Si O Si O O O O O O O Si Si O Si O Si Si Si O O O Si Si O Si O O O O Si O O Si O O O O O O Si O O O O O Si O Hf O O O O Hf Hf Hf O O O O O Hf O Hf O Hf O O O O Hf Hf O O Hf O O O Hf Hf Hf O O O O Hf O O Hf O O Hf Hf O O O O O O O O Hf O Hf O O O O Hf O O O Hf Hf O Hf O O Hf O Ti U Ti O O O O O O Ti O O O O U O O O O O Ti O O U O U O O", "tags": "0101110001010011111010110011101101100000001000010100000110111011010100112212122211112121211122221212111212221122211211221221111211121221222112121111111111111111111111111111", "positions_angstrom": [[4.548, 9.423, 6.401], [9.894, 3.552, 9.398], [1.286, 8.733, 9.01], [0.114, 3.467, 10.848], [6.281, 8.949, 18.993], [4.824, 9.964, 12.787], [8.358, 1.677, 8.571], [8.595, 7.397, 7.864], [8.01, 4.345, 7.676], [4.424, 6.555, 10.407], [7.079, 8.586, 5.911], [0.628, 1.934, 11.061], [4.397, 6.359, 8.788], [4.321, 5.8, 7.291], [5.349, 8.506, 12.311], [4.061, 0.009, 14.103], [8.906, 8.25, 10.388], [7.253, 3.938, 11.252], [8.442, 5.056, 11.349], [0.946, 1.65, 8.553], [9.353, 7.159, 9.293], [2.76, 8.645, 8.322], [5.842, 1.238, 9.775], [2.415, 2.578, 14.23], [8.089, 6.135, 5.685], [7.242, 4.876, 6.332], [5.772, 5.782, 10.816], [4.37, 1.956, 9.907], [6.877, 8.669, 11.854], [6.336, 0.711, 5.429], [4.508, 8.08, 10.95], [3.681, 0.403, 17.614], [6.229, 2.314, 7.468], [5.386, 4.465, 13.109], [9.572, 4.049, 11.945], [0.662, 1.818, 6.942], [0.393, 9.435, 6.335], [3.767, 2.085, 8.403], [6.037, 2.273, 5.871], [2.039, 2.406, 6.366], [8.977, 3.139, 8.14], [6.831, 1.205, 8.469], [1.497, 1.021, 10.013], [0.237, 0.528, 6.036], [6.647, 10.227, 7.848], [4.456, 2.57, 5.73], [3.451, 2.866, 6.985], [8.316, 7.974, 11.881], [1.895, 8.942, 5.893], [2.164, 5.177, 12.261], [9.952, 2.892, 6.857], [6.951, 3.549, 5.359], [3.434, 4.455, 7.268], [9.718, 8.455, 5.742], [8.378, 7.651, 6.277], [3.06, 1.204, 10.505], [1.294, 4.554, 11.02], [3.227, 8.516, 6.748], [9.33, 3.655, 16.648], [1.738, 6.424, 13.245], [1.369, 3.906, 17.142], [3.613, 6.975, 6.421], [2.461, 3.853, 13.212], [4.682, 3.296, 10.771], [6.135, 9.835, 6.35], [8.883, 5.748, 9.923], [0.512, 7.299, 9.186], [8.183, 6.372, 12.266], [0.296, 9.447, 7.948], [5.799, 5.492, 6.725], [5.705, 4.319, 11.529], [1.302, 9.891, 10.163], [1.436, 0.183, 23.111], [5.271, 8.937, 22.632], [8.798, 8.877, 18.616], [0.068, 0.186, 24.584], [1.244, 7.197, 20.949], [9.273, 1.932, 24.211], [1.435, 7.183, 23.11], [9.273, 8.931, 24.214], [1.05, 2.142, 19.001], [0.954, 8.903, 18.977], [7.486, 10.009, 14.215], [0.63, 8.976, 14.87], [5.316, 7.186, 24.59], [10.128, 8.866, 20.498], [8.128, 0.182, 24.64], [5.513, 5.37, 20.372], [2.548, 1.933, 22.828], [10.091, 5.448, 20.633], [3.433, 1.216, 20.27], [9.134, 7.151, 20.622], [0.068, 7.185, 24.585], [8.128, 3.683, 24.638], [4.02, 8.931, 24.215], [6.684, 7.183, 23.116], [0.527, 6.222, 15.863], [0.021, 5.438, 22.627], [7.479, 0.23, 19.107], [7.796, 1.933, 22.828], [8.739, 8.15, 15.816], [1.056, 0.192, 20.854], [7.269, 4.38, 16.976], [1.436, 3.683, 23.11], [5.174, 8.63, 20.564], [8.127, 7.182, 24.641], [5.316, 0.184, 24.589], [7.797, 5.434, 22.827], [3.028, 1.188, 13.644], [5.184, 2.156, 20.52], [7.798, 8.932, 22.828], [5.316, 3.684, 24.59], [4.02, 5.432, 24.216], [7.264, 5.331, 15.3], [1.181, 3.795, 21.003], [4.021, 1.931, 24.217], [10.07, 1.946, 20.423], [6.473, 3.651, 21.046], [0.021, 8.937, 22.628], [5.27, 5.437, 22.633], [4.071, 6.862, 20.219], [0.068, 3.684, 24.583], [2.875, 3.684, 24.638], [6.434, 7.128, 21.049], [6.041, 1.706, 18.73], [5.474, 5.754, 14.602], [8.954, 0.144, 20.619], [6.685, 0.182, 23.117], [6.218, 0.22, 20.901], [6.859, 2.391, 16.292], [3.395, 9.071, 19.666], [2.876, 0.182, 24.639], [2.352, 7.291, 19.142], [0.021, 1.938, 22.626], [2.549, 8.933, 22.824], [5.191, 4.303, 16.44], [9.272, 5.432, 24.212], [6.684, 3.683, 23.116], [5.269, 1.938, 22.632], [2.271, 3.874, 19.277], [7.129, 10.2, 17.066], [2.875, 7.182, 24.638], [4.846, 1.978, 16.849], [2.548, 5.433, 22.826], [10.431, 5.25, 17.164], [10.467, 1.965, 16.725], [3.354, 4.538, 16.666], [0.93, 2.355, 14.873], [3.384, 2.888, 15.512], [3.128, 5.515, 18.242], [3.49, 5.892, 15.37], [9.17, 3.711, 20.344], [0.738, 5.613, 18.936], [7.218, 0.631, 15.541], [8.741, 5.904, 17.642], [3.993, 3.919, 20.414], [6.41, 5.219, 18.635], [9.092, 1.49, 18.491], [7.539, 7.908, 17.473], [6.086, 7.353, 16.48], [3.32, 9.198, 14.721], [5.255, 7.375, 13.48], [5.135, 0.683, 15.189], [9.183, 0.696, 15.543], [9.249, 9.353, 14.59], [3.611, 2.991, 18.042], [3.331, 5.798, 11.316], [2.28, 0.205, 18.996], [2.38, 7.834, 17.067], [2.015, 7.593, 15.117], [1.044, 0.447, 17.04], [9.33, 8.636, 12.935]]}, "structure_after_r2SCAN": {"cell_angstrom": [10.5, 10.5, 30.0], "elements": "O O Si Si O O O O O Si O O O Si Si Si O O Si O Si O O Si O Si O Si O O O O O O O Si Si O Si O Si Si Si O O O Si Si O Si O O O O Si O O Si O O O O O O Si O O O O O Si O Hf O O O O Hf Hf Hf O O O O O Hf O Hf O Hf O O O O Hf Hf O O Hf O O O Hf Hf Hf O O O O Hf O O Hf O O Hf Hf O O O O O O O O Hf O Hf O O O O Hf O O O Hf Hf O Hf O O Hf O Ti U Ti O O O O O O Ti O O O O U O O O O O Ti O O U O U O O", "tags": "0101110001010011111010110011101101100000001000010100000110111011010100112212122211112121211122221212111212221122211211221221111211121221222112121111111111111111111111111111", "positions_angstrom": [[4.548, 9.423, 6.401], [9.858, 3.551, 9.404], [1.286, 8.733, 9.01], [0.123, 3.498, 10.81], [6.078, 9.13, 18.658], [4.763, 10.088, 12.579], [8.358, 1.677, 8.571], [8.595, 7.397, 7.864], [8.01, 4.345, 7.676], [4.446, 6.603, 10.367], [7.079, 8.586, 5.911], [0.654, 1.974, 11.062], [4.397, 6.359, 8.788], [4.321, 5.8, 7.291], [5.316, 8.624, 12.157], [3.942, 0.129, 13.857], [8.889, 8.282, 10.317], [7.277, 3.99, 11.312], [8.473, 5.1, 11.361], [0.946, 1.65, 8.553], [9.362, 7.16, 9.269], [2.76, 8.645, 8.322], [5.844, 1.246, 9.779], [2.293, 2.679, 13.998], [8.089, 6.135, 5.685], [7.242, 4.876, 6.332], [5.779, 5.826, 10.813], [4.379, 1.975, 9.899], [6.862, 8.732, 11.763], [6.336, 0.711, 5.429], [4.514, 8.154, 10.809], [3.543, 0.553, 17.338], [6.229, 2.314, 7.468], [5.343, 4.55, 13.082], [9.635, 4.115, 11.948], [0.662, 1.818, 6.942], [0.393, 9.435, 6.335], [3.767, 2.085, 8.403], [6.037, 2.273, 5.871], [2.039, 2.406, 6.366], [8.977, 3.139, 8.14], [6.831, 1.205, 8.469], [1.506, 1.035, 10.006], [0.237, 0.528, 6.036], [6.647, 10.227, 7.848], [4.456, 2.57, 5.73], [3.451, 2.866, 6.985], [8.288, 8.022, 11.793], [1.895, 8.942, 5.893], [2.086, 5.275, 12.078], [9.952, 2.892, 6.857], [6.951, 3.549, 5.359], [3.434, 4.455, 7.268], [9.718, 8.455, 5.742], [8.378, 7.651, 6.277], [3.068, 1.225, 10.502], [1.284, 4.621, 10.823], [3.227, 8.516, 6.748], [9.171, 3.869, 16.368], [1.574, 6.517, 13.028], [1.212, 4.095, 16.818], [3.613, 6.975, 6.421], [2.377, 3.969, 13.029], [4.71, 3.323, 10.76], [6.135, 9.835, 6.35], [8.901, 5.761, 9.927], [0.512, 7.299, 9.186], [8.192, 6.44, 12.247], [0.296, 9.447, 7.948], [5.799, 5.492, 6.725], [5.715, 4.36, 11.518], [1.301, 9.902, 10.165], [1.164, 0.372, 22.765], [4.999, 9.127, 22.286], [8.601, 9.082, 18.298], [-0.204, 0.376, 24.238], [0.98, 7.404, 20.604], [9.001, 2.122, 23.865], [1.164, 7.373, 22.764], [9.001, 9.121, 23.868], [0.828, 2.311, 18.636], [0.752, 9.102, 18.626], [7.474, 10.32, 13.861], [0.513, 9.172, 14.734], [5.044, 7.376, 24.244], [9.891, 9.054, 20.155], [7.856, 0.372, 24.294], [5.257, 5.579, 20.058], [2.276, 2.122, 22.482], [9.847, 5.645, 20.271], [3.154, 1.471, 19.909], [8.889, 7.343, 20.272], [-0.203, 7.375, 24.239], [7.856, 3.873, 24.292], [3.748, 9.121, 23.869], [6.413, 7.373, 22.77], [0.299, 6.466, 15.559], [-0.251, 5.628, 22.281], [7.271, 0.412, 18.779], [7.524, 2.123, 22.482], [8.462, 8.347, 15.541], [0.809, 0.371, 20.506], [7.129, 4.519, 16.792], [1.164, 3.873, 22.764], [4.949, 8.841, 20.235], [7.855, 7.372, 24.295], [5.044, 0.374, 24.243], [7.525, 5.624, 22.481], [2.888, 1.288, 13.415], [4.945, 2.352, 20.191], [7.527, 9.122, 22.482], [5.045, 3.874, 24.244], [3.748, 5.622, 23.87], [7.174, 5.57, 15.201], [0.91, 3.934, 20.656], [3.749, 2.121, 23.871], [9.85, 2.149, 20.088], [6.222, 3.847, 20.69], [-0.25, 9.127, 22.282], [4.998, 5.627, 22.287], [3.819, 7.07, 19.948], [-0.204, 3.874, 24.237], [2.604, 3.873, 24.292], [6.189, 7.328, 20.703], [5.878, 1.929, 18.423], [5.373, 5.936, 14.479], [8.712, 0.337, 20.297], [6.413, 0.372, 22.771], [5.954, 0.4, 20.553], [6.707, 2.573, 15.99], [3.193, 9.255, 19.308], [2.604, 0.372, 24.293], [2.142, 7.441, 18.842], [-0.251, 2.127, 22.28], [2.277, 9.123, 22.478], [5.051, 4.477, 16.213], [9.0, 5.622, 23.866], [6.412, 3.873, 22.77], [4.998, 2.128, 22.286], [2.078, 4.012, 18.984], [6.945, 10.371, 16.742], [2.603, 7.372, 24.292], [4.694, 2.117, 16.575], [2.276, 5.623, 22.48], [10.263, 5.444, 16.861], [10.32, 2.165, 16.445], [3.205, 4.694, 16.407], [0.785, 2.488, 14.589], [3.252, 3.004, 15.278], [2.983, 5.663, 17.975], [3.332, 6.068, 15.137], [8.936, 3.906, 19.937], [0.588, 5.781, 18.625], [7.061, 0.839, 15.24], [8.622, 6.082, 17.469], [3.754, 4.109, 20.133], [6.233, 5.517, 18.344], [8.898, 1.67, 18.16], [7.335, 8.024, 17.22], [5.83, 7.569, 16.241], [3.181, 9.336, 14.478], [5.167, 7.525, 13.339], [5.004, 0.822, 14.927], [9.057, 0.886, 15.366], [9.14, 9.557, 14.387], [3.453, 3.15, 17.766], [3.319, 5.899, 11.262], [2.065, 0.356, 18.652], [2.225, 7.95, 16.787], [1.857, 7.742, 14.835], [0.946, 0.659, 16.682], [9.311, 8.733, 12.81]]}, "run_times": ["melt and quench of 2 cells with the learned potential PET-MAD, 64 runs (172 atoms): 2,239 to 7,518 s each on 4 vCPUs (AMD EPYC, Intel Xeon).", "r²SCAN relaxation, 127 runs (172 atoms): 419 to 7,161 s each on 16 vCPUs (AMD EPYC, Intel Xeon).", "HSE06 single point, 3 runs (172 atoms): 728 to 854 s each on 16 vCPUs (AMD EPYC)."]}